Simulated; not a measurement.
{"formula": "Ag2CuAsS4", "space_group": "I-4", "property": "surface energy and band edges", "of": {"face": "(1 1 0)", "terminations": ["S, with AgAs at 0.15 Å beneath it as cut", "S, with AgCu at 0.21 Å beneath it as cut"]}, "method": {"name": "r²SCAN on a slab, with HSE06 for the band edges that are marked so", "program": "dft", "known_error": "In our tests on ten faces, ionisation energies were on average 0.4 eV off in HSE06 and 0.8 in r²SCAN, and up to 1.1 and 1.7 too low (MgO), and seven faces' affinities 0.3 and 0.4 eV off on average, and up to 0.9 and 1.2; the surface energy is untested."}, "notes": ["The band edges given are the crystal's own.", "Broken As–S bonds may be left dangling, and a face that rebonds can have a far lower energy and other band edges.", "The surface stress is rough: in our test on one face of a metal, it went from 0.8 to 1.9 N/m with the mesh and the thickness.", "The cut breaks 4.8 Ag–S (2.53 to 2.58 Å), 2.4 As–S (2.22 Å) and 2.4 Cu–S (2.28 Å) bonds per nm², for the two new faces together.", "The slab's two sides differ, so its energy and stress are their means, and any pair of numbers is in the order of the terminations.", "The slab is bare and stoichiometric. A learned potential (PET-OMat) chose its cut and starting positions, from which r²SCAN relaxed it, with its middle held. A reconstruction may have been missed.", "The remaining notes are on the crystal's structure and ground state.", "r²SCAN puts Cu's and Ag's filled d levels too high, so such a compound's gap is typically 0.6 to 1.1 eV too narrow, and can close."], "caution": "Some of these results are doubtful; see the notes after them.", "structure": {"cell": {"a": 5.696, "c": 10.343}, "sites": [["Ag", "2a", 0, 0, 0], ["Ag", "2c", 0, 0.5, 0.25], ["Cu", "2b", 0, 0, 0.5], ["As", "2d", 0, 0.5, 0.75], ["S", "8g", 0.2045, 0.7426, 0.6251]], "relaxed_in": "r²SCAN", "starting_structure": "a calculated one from the Alexandria database", "slab": {"atoms": 40, "thickness_A": 20.1, "surface_cell": {"a": 6.55, "b": 6.55, "gamma": 104.2}}}, "values": {"mean_surface_energy_J_per_m2": 0.43, "ionisation_energy_eV": [6.03, 6.15], "electron_affinity_eV": [5.43, 5.56], "ionisation_energy_hse06_eV": [6.48, 6.55], "electron_affinity_hse06_eV": [5.14, 5.21], "work_function_eV": [5.83, 5.96], "mean_tensile_surface_stress_averaged_over_directions_N_per_m": 0.6, "outer_atoms_move_out_from_slab_middle_A": [{"S": 0.1}, {"S": 0.28}]}, "ground_state": {"method": "r²SCAN", "program": "dft", "energy_above_hull_meV_per_atom": 13, "magnetic_order": "none"}, "notes_on_the_results": {"notes": ["The slab has no gap, because its faces have states of their own or charge passes between them. Moments or a larger reconstruction could open a gap and lower the energy.", "HSE06 was run on a mesh that is coarse for a slab with no gap, so its band edges are less sure.", "Another cut of this face gives 0.41 J/m²."]}, "run_times": {"this_property": ["The learned potential PET-OMat, first guess at the structure, which DFT may not use (8 atoms): 14 s on 4 vCPUs (Intel Xeon).", "The learned potential PET-OMat, screening and relaxations of candidate slabs, 3 runs (at most 128 atoms): from 44 s (1 face) to 7.4 min (14 faces) on 16 vCPUs, summing to 9.8 min.", "r²SCAN single point, 20 runs: from 16 s (24 atoms, 25 k-points, cell with vacuum) to 2.8 min (40 atoms, 90 k-points, cell with vacuum) on 16 vCPUs (AMD EPYC), summing to 23 min.", "r²SCAN single point, 5 runs: from 21 s (24 atoms, 9 k-points, cell with vacuum) to 46 s (16 atoms, 108 k-points) on 4 vCPUs (AMD EPYC), summing to 2.4 min.", "r²SCAN relaxation in a fixed cell, 9 runs (cell with vacuum): from 26 s (24 atoms, 16 k-points, 6 steps) to 3.4 min (80 atoms, 12 k-points, 6 steps) on 16 vCPUs (AMD EPYC), summing to 14 min.", "r²SCAN single point with band energies, 3 runs (cell with vacuum): from 77 s (32 atoms, 25 k-points, bands at 38 k-points) to 4.3 min (80 atoms, 15 k-points, bands at 17 k-points) on 16 vCPUs (AMD EPYC), summing to 8.3 min.", "r²SCAN single point with band energies (8 atoms, 5×5×5 k-mesh, bands at 1 k-point): 11 s on 4 vCPUs (AMD EPYC).", "HSE06 single point with band energies (8 atoms, 5×5×5 k-mesh, bands at 3 k-points): 51 s on 16 vCPUs (AMD EPYC).", "HSE06 single point, 4 runs (cell with vacuum): from 6.0 min (24 atoms, 9 k-points) to 48 min (48 atoms, 4 k-points) on 16 vCPUs (AMD EPYC), summing to 2.1 h.", "Together these used 48 vCPU-hours.", "These runs were for 5 cuts of its faces together."]}}